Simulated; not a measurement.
{"formula": "Ba3Ge4P6", "space_group": "P2_1/m", "property": "electric field gradients and quadrupole couplings", "method": {"name": "r²SCAN+rVV10", "program": "dft", "known_error": "In our tests on 74 crystals, 83 quadrupole couplings of various elements lay typically 10% from the measured ones, and within 25% four times in five, though small ones can be far off."}, "notes": ["The gradients are for atoms at rest. Vzz is the tensor's principal value of largest size. A coupling is the size of eQVzz/h, for the isotope's tabulated quadrupole moment Q (Stone, IAEA, INDC(NDS)-0833, 2021). A site's number counts its element's sites in the structure's order."], "caution": "Some of these results are doubtful; see the notes after them.", "structure": {"cell": {"a": 7.689, "b": 7.358, "c": 11.734, "beta": 99.46}, "sites": [["Ba", "2e", 0.0029, 0.25, 0.0135], ["Ba", "2e", 0.4131, 0.25, 0.6491], ["Ba", "2e", 0.9072, 0.25, 0.6364], ["Ge", "2e", 0.3203, 0.25, 0.301], ["Ge", "2e", 0.8303, 0.25, 0.3018], ["Ge", "4f", 0.4763, 0.5745, 0.9063], ["P", "2e", 0.1068, 0.25, 0.4228], ["P", "2e", 0.6035, 0.25, 0.4187], ["P", "4f", 0.197, 0.007, 0.816], ["P", "4f", 0.2888, 0.5067, 0.1832]], "relaxed_in": "r²SCAN+rVV10", "starting_structure": "a guess, made by putting other elements into another crystal's structure, and relaxing or resizing it with learned potentials"}, "values": {"sites": {"Ba1": {"Vzz_1e21_V_per_m2": 5.68, "asymmetry": 0.64, "Vzz_axis": "along b (towards a neighbouring Ba)", "isotope": "137Ba", "quadrupole_coupling_size_MHz": 32.4, "highest_NQR_line_MHz": 17.3}, "Ba2": {"Vzz_1e21_V_per_m2": 3.88, "asymmetry": 0.43, "Vzz_axis": "along a", "isotope": "137Ba", "quadrupole_coupling_size_MHz": 22.1, "highest_NQR_line_MHz": 11.4}, "Ba3": {"Vzz_1e21_V_per_m2": -3.37, "asymmetry": 0.9, "Vzz_axis": "at 36° to its shortest bond (to P)", "isotope": "137Ba", "quadrupole_coupling_size_MHz": 19.2, "highest_NQR_line_MHz": 10.8}, "Ge1": {"Vzz_1e21_V_per_m2": 1.76, "asymmetry": 0.48, "isotope": "73Ge", "quadrupole_coupling_size_MHz": 8.36, "highest_NQR_line_MHz": 1.37}, "Ge2": {"Vzz_1e21_V_per_m2": 1.62, "asymmetry": 0.56, "isotope": "73Ge", "quadrupole_coupling_size_MHz": 7.66, "highest_NQR_line_MHz": 1.24}, "Ge3": {"Vzz_1e21_V_per_m2": 2.42, "asymmetry": 0.89, "isotope": "73Ge", "quadrupole_coupling_size_MHz": 11.5, "highest_NQR_line_MHz": 1.79}, "P1": {"Vzz_1e21_V_per_m2": -8.17, "asymmetry": 1.0}, "P2": {"Vzz_1e21_V_per_m2": -9.17, "asymmetry": 0.82}, "P3": {"Vzz_1e21_V_per_m2": -8.8, "asymmetry": 0.4}, "P4": {"Vzz_1e21_V_per_m2": -8.79, "asymmetry": 0.41}}}, "ground_state": {"method": "r²SCAN+rVV10", "program": "dft", "energy_above_hull_meV_per_atom": 13, "magnetic_order": "none"}, "notes_on_the_results": {"notes": ["Where the asymmetry is near 1, Vzz's sign and axis say little.", "The remaining notes are on the crystal's structure and ground state.", "At its size, the gap in r²SCAN+rVV10 is typically 20 to 40% too narrow, by our tests, and can be under half the real one."]}, "run_times": {"this_property": ["r²SCAN+rVV10 single point with electric field gradients (26 atoms, 60 k-points): 21 s on 16 vCPUs (AMD EPYC)."]}}